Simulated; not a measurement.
{"formula": "RbPbIF2", "space_group": "Cmcm", "property": "orbital make-up of the electronic states", "method": {"name": "r²SCAN, with Löwdin's projections of the states", "program": "our DFT code", "known_error": "In our tests on 61 crystals, our DFT code and VASP agreed within 0.05 eV on a centre and 1 point on a share nine times in ten, but another choice of orbitals often changes a share by 10 to 60% of itself, and typically moves a centre by 0.1 eV, or by 0.3 for an early metal's d and 0.7 for a metal's p."}, "notes": ["Our DFT code projects the states on free atoms' orbitals, made orthogonal by Löwdin's method, and our own script averages over energy, so counts and shares are approximate.", "A shell's centre is the mean energy of the middle 80% of its filled states, over all its element's atoms, and its marks are the means around their 10% and 90% points. Its count includes its share of the bonds, so a formally empty shell has one too.", "What a shell has below the lowest energy that is counted, as in the 2s bands of N, O and F, is left out, so its count can be short.", "Energies are from the valence-band top, and states are counted down to −12 eV, or −17 for Rb 4p and Pb 6s. A shell may have gaps between its marks, so its centre is a mean and needn't be a level. Weight in a distant band can pull a mark far out, and the centre too.", "The shares of the highest filled and the lowest empty state are means over any states that are degenerate with them. Those within 0.3 eV can differ, since a flatter band nearby can outweigh that state.", "The rest of the states lies in shells that aren't named, such as most elements' outer s, or in no orbital, as between the atoms. Most metals' empty p shells aren't projected on, so their neighbours' counts and shares take in part of that weight.", "These states are calculated without spin–orbit coupling, which would split I 5p, Pb 6p and Rb 4p.", "The remaining notes are on the crystal's structure and ground state.", "Without spin–orbit coupling, the gap in r²SCAN of a halide of Tl or Pb is typically about 10% too narrow.", "With spin–orbit coupling a gap in r²SCAN is usually too narrow, so it needn't be nearer the real one than the gap without."], "values": {"filled_shells": {"Rb 4p": {"electrons_per_atom": 6.0, "centre_eV": -9.2, "lower_mark_eV": -9.3, "upper_mark_eV": -9.1}, "Pb 6s": {"electrons_per_atom": 1.9, "centre_eV": -5.98, "lower_mark_eV": -7.7, "upper_mark_eV": -1.4}, "Pb 6p": {"electrons_per_atom": 0.9, "centre_eV": -3.38, "lower_mark_eV": -6.3, "upper_mark_eV": -0.9}, "I 5p": {"electrons_per_atom": 5.6, "centre_eV": -0.65, "lower_mark_eV": -1.5, "upper_mark_eV": -0.2}, "F 2p": {"electrons_per_atom": 5.7, "centre_eV": -3.56, "lower_mark_eV": -5.2, "upper_mark_eV": -2.8}}, "shares_within_0.3_eV_of_the_valence_band_top_percent": {"I 5p": 95, "F 2p": 2, "Pb 6s": 1, "Pb 6p": 1, "the rest": 1}, "shares_within_0.3_eV_of_the_conduction_band_bottom_percent": {"Pb 6p": 74, "I 5p": 3, "F 2p": 3, "the rest": 19}, "shares_of_the_highest_filled_state_percent": {"I 5p": 99, "the rest": 1}, "shares_of_the_lowest_empty_state_percent": {"Pb 6p": 69, "F 2p": 4, "the rest": 26}}, "structure": {"cell": {"a": 6.468, "b": 13.641, "c": 6.054}, "sites": [["Rb", "4c", 0, 0.1015, 0.25], ["Pb", "4c", 0, 0.4087, 0.25], ["I", "4c", 0, 0.7539, 0.25], ["F", "8e", 0.2932, 0, 0]], "relaxed_in": "r²SCAN", "starting_structure": "a calculated one from the Open Quantum Materials Database"}, "ground_state": {"method": "r²SCAN", "program": "our DFT code", "energy_above_hull_meV_per_atom": 0, "magnetic_order": "none"}, "notes_on_the_results": {"notes": ["The highest energy at which Rb 4p holds most of the states is −9.02 eV, and the next band begins 1.15 eV above that."]}, "run_times": {"this_property": ["Our DFT code, r²SCAN single point with density of states (10 atoms, 100 k-points, 900-point k-mesh for the density of states): 28 s on 16 vCPUs (Intel Xeon)."]}}